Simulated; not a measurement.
{"formula": "MnAl2H5", "space_group": "I4mm", "property": "refractive index and optical absorption", "method": {"name": "r²SCAN by independent particles, moved to HSE06's gap, without excitons, local fields, phonons or spin–orbit coupling", "program": "dft", "known_error": "In our tests on 54 crystals with direct gaps over 1.2 eV, it missed the refractive index measured below the gap by 3% on average, while Abbe numbers were about a quarter too high, and absorption near the edge was often only half the measured."}, "notes": ["The onsets share the error of HSE06's gap. In our tests on eight compounds of Cr, Fe, Co or Ni without moments, HSE06's gap was always wider than the measured one, by 0.5 to 2.3 eV, about as much as it lay above plain r²SCAN's.", "Coordinates of k are in the reciprocal axes of the conventional cell."], "structure": {"cell": {"a": 4.157, "c": 6.35}, "sites": [["Mn", "2a", 0, 0, 0], ["Al", "4b", 0, 0.5, 0.2446], ["H", "2a", 0, 0, 0.241], ["H", "8c", 0.2356, 0.2356, 0.4904]], "relaxed_in": "r²SCAN", "starting_structure": "a calculated one from the Alexandria database"}, "values": {"refractive_index_at_long_wavelengths": 3.04, "electronic_permittivity": 9.22, "refractive_index_at_589_nm": 3.37, "refractive_index_at_589_nm_by_polarisation": {"across c": 3.32, "along c": 3.48}, "birefringence_at_long_wavelengths": 0.152, "birefringence_at_589_nm": 0.163, "abbe_number": null, "onset_of_direct_absorption_at_1_per_μm_eV": 2.38, "onset_above_band_gap_eV": 1.2, "onset_of_direct_absorption_at_10_per_μm_eV": 2.68, "direct_absorption_at_589_nm_per_μm": 0, "efficiency_of_an_ideal_solar_cell_0.5_μm_thick_by_direct_absorption_percent": 5.9}, "ground_state": {"method": "r²SCAN", "program": "dft", "energy_above_hull_meV_per_atom": 72, "magnetic_order": "none"}, "notes_on_the_results": {"notes": ["Every transition is moved up by 0.47 eV, which makes the least direct gap 2.36 eV, as in HSE06. The band gap in HSE06 is 1.18 eV, and without phonons nothing is absorbed between the two.", "The transition across r²SCAN's least direct gap, at a point near k = (0.28, 0.28, 0), is weak: its Kane energy 2|p|²/m is 0.15 eV, as a mean over polarisations (0.22 across c and 0.01 along c). No transition at that point up to 3.0 eV higher has a mean Kane energy of 1 eV.", "Some polarisation reaches 1 per μm at 2.37 eV, and at 2.49 eV all of them do, a spread of 0.12 eV. By axis, it is first reached at 2.37 eV across c and 2.49 eV along c.", "Up to 9 eV, the mean ε₂, smoothed by 0.1 eV, has peaks of 5.9 at 2.9 eV, 14 at 6.5 eV and 12 at 8.0 eV.", "The mean index rises by 0.4959 from 656 to 486 nm, for an Abbe number of 4.8, which doesn't count, since the crystal absorbs at or near those wavelengths.", "Sunlight (AM1.5G) offers 40.8 mA/cm² above the band gap of 1.18 eV, of which a film 500 nm thick on a mirror, with no reflection at its front, absorbs 7.6 by direct transitions. With only the radiative loss of a perfect absorber with that gap, a film's efficiency would be 5.9%. With so indirect a gap a real film also absorbs with a phonon's help, as silicon does, and could be far more efficient.", "The remaining notes are on the crystal's structure and ground state.", "At its size, the gap in r²SCAN is typically 20 to 40% too narrow, by our tests, and can be under half the real one."]}, "run_times": {"this_property": ["HSE06 single point with band energies (8 atoms, 7×7×7 k-mesh, bands at 7 k-points): 15 s on 16 vCPUs (Intel Xeon).", "r²SCAN single point with independent-particle optics (8 atoms, 7×7×7 k-mesh, 35 bands, k·p interpolation between the k-points): 19 s on 4 vCPUs (Intel Xeon).", "r²SCAN single point with independent-particle optics (8 atoms, 7×7×7 k-mesh, 1 k-point for the optics, 16 empty bands): 8 s on 4 vCPUs (Intel Xeon).", "Together these used 5.8 vCPU-minutes."]}}